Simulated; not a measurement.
{"formula": "Na3SmTm2Se6", "space_group": "C2/m", "property": "relaxed structure and formation energy", "method": {"name": "r²SCAN+rVV10", "program": "our DFT code"}, "notes": ["A learned potential took the relaxation's first steps, and DFT finished it. No distortion of lower symmetry was looked for, except any that an order of spins or orbitals brings, so the crystal may be unstable against one.", "The hull is built from a list of measured and predicted phases of these elements, in the same method. Most of those were relaxed by a learned potential and then loosely by DFT, which in a few left the potential's cell as it was.", "A label such as Na1 counts that element's sites, in the structure's order.", "The formation energy is relative to bcc Na, rhombohedral Sm, hcp Tm (taken without spin, though weak 5d moments would lower that metal by about 25 meV per atom in r²SCAN with 4f frozen) and trigonal Se.", "Our list of phases has no other structure of this formula, so none was compared.", "Sm and Tm are calculated as trivalent, with their 4f electrons held in the core, so those moments and levels are left out. Their PAW files are pslibrary's, regenerated with an added f projector that was set by agreement with VASP.", "Holding 4f in the core leaves false steps in formation energy from one lanthanide to the next. The energy above the hull mostly cancels these steps. A frozen 4f shell overstates the lanthanides' contraction. In our r²SCAN tests against measured cells, insulators' volumes were typically 2% too large with Pr or Nd and 1 to 2% too small with Dy to Tm, against 0.5% too large with Y, La or Lu. Sm's empty 4f level may really lie below the conduction band, and narrow the gap. Tm's empty 4f level may really lie below the conduction band, and narrow the gap.", "The gap in r²SCAN+rVV10 is usually too narrow, unless a real 4f level lies inside it."], "values": {"formation_energy_eV_per_atom": -1.983, "energy_above_hull_meV_per_atom": 3, "band_gap_eV": 2.19, "gap_is_direct": false, "least_direct_gap_eV": 2.67, "density_g_per_cm3": 5.72, "volume_Å3_per_atom": 24.95, "magnetic_order_without_4f_moments": "none", "dimensions_of_bonding": 3, "is_polar": false, "nearest_neighbours_Å": {"Tm–Se": 2.83, "Sm–Se": 2.9, "Na–Se": 2.95}, "neighbours": {"Na1": "6 Se (2 at 2.95 and 4 at 3.02 Å) [NaSe₆ octahedron, angles 85 to 95°]", "Na2": "6 Se (2 at 2.96, 2 at 3.00 and 2 at 3.02 Å) [NaSe₆ octahedron, angles 85 to 95°]", "Sm": "6 Se at 2.90 Å [SmSe₆ octahedron]", "Tm": "6 Se at 2.83 Å [TmSe₆ octahedron]", "Se1": "2 Tm at 2.83 Å, 1 Sm at 2.90 Å and 3 Na (1 at 2.95 and 2 at 3.00 Å)", "Se2": "2 Tm at 2.83 Å, 1 Sm at 2.90 Å and 3 Na (1 at 2.96 and 2 at 3.02 Å)"}, "lowest_mixture_of_other_formulas": [{"formula": "NaTmSe2", "space_group": "R-3m", "share_of_atoms": 0.667, "formation_energy_eV_per_atom": -1.99, "structure_is_by_analogy": true}, {"formula": "NaSmSe2", "space_group": "R-3m", "share_of_atoms": 0.333, "formation_energy_eV_per_atom": -1.978, "structure_is_from": "the Materials Project"}], "energy_above_that_mixture_meV_per_atom": 3}, "structure": {"cell": {"a": 7.098, "b": 12.291, "c": 7.261, "beta": 109.05}, "sites": [["Na", "2a", 0, 0, 0], ["Na", "4g", 0, 0.335, 0], ["Sm", "2d", 0, 0.5, 0.5], ["Tm", "4h", 0, 0.1669, 0.5], ["Se", "4i", 0.2357, 0, 0.7323], ["Se", "8j", 0.2484, 0.3291, 0.732]], "relaxed_in": "r²SCAN+rVV10", "before_relaxation": {"source": "a calculated one from the Alexandria database", "space_group": "C2/m", "cell": {"a": 7.174, "b": 12.427, "c": 7.405, "beta": 108.87}, "sites": [["Na", "2a", 0, 0, 0], ["Na", "4g", 0, 0.3347, 0], ["Sm", "2d", 0, 0.5, 0.5], ["Tm", "4h", 0, 0.1669, 0.5], ["Se", "4i", 0.2349, 0, 0.7292], ["Se", "8j", 0.2471, 0.3293, 0.7288]]}}, "notes_on_the_results": {"notes": ["Through its 6 Se, each Na shares edges with 6 Na, 2 Sm and 4 Tm, and corners with 2 Sm and 4 Tm. Through its 6 Se, Sm shares edges with 6 Na and 6 Tm, and corners with 6 Na. Through its 6 Se, Tm shares edges with 6 Na, 3 Sm and 3 Tm, and corners with 6 Na.", "No moments survive from a start with parallel spins.", "The band gap is indirect, from Γ to the zone-boundary point k = (0.5, 0.5, −0.5). The least direct gap lies at a point near k = (0, 0.83, 0). Here k is in the reciprocal axes of the conventional cell."], "on_the_method": {"known_error": "On compounds with a large volume per atom in our tests, it missed measured formation enthalpies by 0.06 eV per atom and volumes by 1.7% on average. Its competing phases and elements may have used any of our builds. Put on one zero, their energies agreed within 0.13 meV per atom in nine of ten, but about one magnetic run in fifty ended in another state."}}, "run_times": {"relaxation_and_ground_state": ["The learned potential PET-OMat, first guess at the structure, which DFT may not use (12 atoms): 10 s on 4 vCPUs (Intel Xeon).", "Our DFT code, r²SCAN+rVV10 single point (12 atoms, 36 k-points, spin-polarised): 25 s on 4 vCPUs (Intel Xeon).", "Our DFT code, r²SCAN+rVV10 single point (12 atoms, 135 k-points): 10 s on 16 vCPUs (Intel Xeon).", "Our DFT code, r²SCAN+rVV10 relaxation (12 atoms, 36 k-points, 5 steps): 12 s on 16 vCPUs (Intel Xeon).", "Our DFT code, r²SCAN+rVV10 single point with band energies, 2 runs (12 atoms, 32 k-points): 19 s (bands at 79 k-points) and 21 s (bands at 62 k-points) on 16 vCPUs (Intel Xeon).", "Our DFT code, r²SCAN+rVV10 single point with band energies (12 atoms, 32 k-points, bands at 27 k-points): 19 s on 4 vCPUs (Intel Xeon).", "Together these used 20 vCPU-minutes."]}}